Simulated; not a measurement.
{"formula": "ThPa2O6", "space_group": "P-3m1", "property": "orbital make-up of the electronic states", "method": {"name": "r²SCAN, with Löwdin's projections of the states", "program": "our DFT code", "known_error": "In our tests on 61 crystals, our DFT code and VASP agreed within 0.05 eV on a centre and 1 point on a share nine times in ten, but another choice of orbitals often changes a share by 10 to 60% of itself, and typically moves a centre by 0.1 eV, or by 0.3 for an early metal's d and 0.7 for a metal's p."}, "notes": ["Our DFT code projects the states on free atoms' orbitals, made orthogonal by Löwdin's method, and our own script averages over energy, so counts and shares are approximate.", "A shell's centre is the mean energy of the middle 80% of its filled states, over all its element's atoms, and its marks are the means around their 10% and 90% points. Its count includes its share of the bonds, so a formally empty shell has one too.", "What a shell has below the lowest energy that is counted, as in the 2s bands of N, O and F, is left out, so its count can be short.", "Energies are from the Fermi level, and states are counted down to −12 eV. A shell may have gaps between its marks, so its centre is a mean and needn't be a level. Weight in a distant band can pull a mark far out, and the centre too.", "In reality the 5f states of Pa are much changed by spin–orbit coupling and by correlation, which are left out, so their figures are only a rough guide.", "Densities of states are of both spins, and are converged to about 5%, except beside narrow peaks and in dips. Those at the Fermi level are averaged over about 0.1 eV, so beside a steep edge they take in its tail.", "The rest of the states lies in shells that aren't named, such as most elements' outer s, or in no orbital, as between the atoms. Most metals' empty p shells aren't projected on, so their neighbours' counts and shares take in part of that weight.", "The d shells of Th and Pa are wide enough to take in part of the neighbours' states, so their weight in the filled states and at the Fermi level can be too high.", "The f shell of Th is empty in the free atom, so its count is mixed in from other states, and its weight in the filled states and at the Fermi level depends much on the projection.", "These states are calculated without spin–orbit coupling, which would split Th 5f and Th 6d.", "The remaining notes are on the crystal's structure and ground state.", "Few compounds of Pa have been made, so a missing competing phase is likelier than usual.", "A partly filled 5f shell has several states in r²SCAN, and a calculation can end in one that is up to 0.1 eV per atom above the lowest, with another gap and another ranking of the magnetic orders.", "r²SCAN can give a metal moments that are too large, or that the real one lacks, and can choose the wrong order."], "caution": "The crystal's structure or ground state is in some doubt; see the notes after the results.", "structure": {"cell": {"a": 3.894, "c": 9.544}, "sites": [["Th", "1a", 0, 0, 0], ["Pa", "2d", "1/3", "2/3", 0.336], ["O", "2c", 0, 0, 0.2564], ["O", "2d", "1/3", "2/3", 0.0883], ["O", "2d", "1/3", "2/3", 0.5804]], "relaxed_in": "r²SCAN", "starting_structure": "a calculated one from the Alexandria database"}, "values": {"filled_shells": {"Th 6d": {"electrons_per_atom": 1.3, "centre_eV": -6.91, "lower_mark_eV": -7.9, "upper_mark_eV": -5.0}, "Th 5f": {"electrons_per_atom": 0.7, "centre_eV": -5.58, "lower_mark_eV": -7.1, "upper_mark_eV": -3.0}, "Pa 6d": {"electrons_per_atom": 1.4, "centre_eV": -7.05, "lower_mark_eV": -8.1, "upper_mark_eV": -4.7}, "Pa 5f": {"electrons_per_atom": 1.7, "centre_eV": -3.01, "lower_mark_eV": -6.7, "upper_mark_eV": -0.2}, "O 2p": {"electrons_per_atom": 4.6, "centre_eV": -6.13, "lower_mark_eV": -7.7, "upper_mark_eV": -4.8}}, "states_at_the_fermi_level_per_eV_per_atom": 0.26, "mean_states_per_eV_per_atom_in_ranges_from_the_fermi_level": {"−1.5 to 0 eV": 0.15, "−0.3 to 0 eV": 0.36, "0 to 0.3 eV": 0.77, "0 to 1.5 eV": 1.65}, "shares_at_the_fermi_level_percent": {"Pa 5f": 91, "O 2p": 3, "Pa 6d": 3, "Th 5f": 2, "Th 6d": 1, "the rest": 1}, "states_at_the_fermi_level_per_eV_per_atom_of_its_element": {"Th 6d": 0.03, "Th 5f": 0.037, "Pa 6d": 0.03, "Pa 5f": 1.08, "O 2p": 0.012}}, "ground_state": {"method": "r²SCAN", "program": "our DFT code", "energy_above_hull_meV_per_atom": 15, "magnetic_order": "ferromagnetic", "kind_of_order_is_decided_in_this_method": false}, "notes_on_the_results": {"notes": ["Within 1.5 eV of the Fermi level the density of states, per eV and atom and averaged over about 0.1 eV, is highest (2.76) at +0.95 eV. Unaveraged, it is under 0.002, as in a gap or a very light band, from about −4.47 to −0.57 eV.", "The remaining notes are on the crystal's structure and ground state.", "The ground state's moments on protactinium are the spins alone, without the orbital moments that spin–orbit coupling brings. The real moments on protactinium, and their order, may be quite different, or they may vanish.", "The magnetic order is undecided, since the lowest states are too close to rank with confidence.", "r²SCAN puts the filled 5f levels of protactinium too high and the empty ones too low, which can close a gap, and then makes its magnetic order unreliable. Such salts are usually insulators, so the real crystal may well have a gap.", "Spin–orbit coupling takes the ground state's density of states at the Fermi level from 0.26 to 0.61 per eV per atom. So large a change may come from a sharp peak, and is then unreliable."]}, "run_times": {"this_property": ["Our DFT code, r²SCAN single point with density of states (9 atoms, 484 k-points, 2,527-point k-mesh for the density of states, spin-polarised): 46 s on 16 vCPUs (Intel Xeon)."]}}